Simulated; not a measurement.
{"formula": "BaLa2In2Se7", "space_group": "Pbam", "property": "formation and cohesive energy", "units": {"formation energy": "eV per atom", "cohesive energy": "eV per atom"}, "notes": ["These energies are for 0 K, without zero-point motion, and without spin–orbit coupling unless their method names it.", "The starting structure is a calculated one from the Open Quantum Materials Database, with 24 atoms in the primitive cell.", "A method without structure_from relaxed the crystal itself. Its time sums all of its runs on this crystal, with any search of magnetic orders. A method with structure_from starts from that ground state, whose runs its time leaves out, and so does one with relaxed_again_from, which then relaxes the crystal by its own method. Runs on elements and free atoms, which many crystals share, are mostly left out too. Machines differ, so like runs' times can differ severalfold. K-points are counted before symmetry."], "calculated": {"the local density approximation": [{"method": "LDA", "program": "our DFT code", "notes": ["Its PAW files were made for PBE, and in tests two programs' LDA formation energies typically differed by 0.01 eV per atom, and by 0.02 in oxides."], "values": {"formation energy": -1.466}, "vCPU_hours": 0.73, "longest_run": "Our DFT code, LDA single point (24 atoms, 96 k-points): 89 s on 4 vCPUs (Intel Xeon)"}], "GGAs": [{"method": "AM05", "program": "VASP 6.6.1", "values": {"formation energy": -1.438}}, {"method": "BLYP", "program": "our DFT code", "values": {"formation energy": -1.462}, "vCPU_hours": 0.68, "longest_run": "Our DFT code, BLYP single point with band energies (24 atoms, 32 k-points, bands at 70 k-points): 77 s on 16 vCPUs (Intel Xeon)"}, {"method": "PBE", "program": "VASP 6.6.1", "values": {"formation energy": -1.448}}, {"method": "PBE", "program": "our DFT code", "values": {"formation energy": -1.449}, "vCPU_hours": 0.58, "longest_run": "Our DFT code, PBE single point (24 atoms, 96 k-points): 1.7 min on 4 vCPUs (Intel Xeon)"}, {"method": "PBEsol", "program": "our DFT code", "values": {"formation energy": -1.456}, "vCPU_hours": 0.76, "longest_run": "Our DFT code, PBEsol single point (24 atoms, 96 k-points): 93 s on 4 vCPUs (Intel Xeon)"}, {"method": "PBEsol", "program": "VASP 6.6.1", "values": {"formation energy": -1.454}}, {"method": "revPBE", "program": "our DFT code", "values": {"formation energy": -1.398}, "vCPU_hours": 0.75, "longest_run": "Our DFT code, revPBE single point (24 atoms, 64 k-points): 86 s on 4 vCPUs (Intel Xeon)"}, {"method": "RPBE", "program": "our DFT code", "values": {"formation energy": -1.384}, "vCPU_hours": 0.56, "longest_run": "Our DFT code, RPBE single point (24 atoms, 64 k-points): 86 s on 4 vCPUs (Intel Xeon)"}], "GGAs with dispersion forces": [{"method": "BEEF-vdW", "program": "VASP 6.6.1", "values": {"formation energy": -1.469}}, {"method": "optB86b-vdW", "program": "VASP 6.6.1", "values": {"formation energy": -1.492}}, {"method": "optB88-vdW", "program": "VASP 6.6.1", "values": {"formation energy": -1.516}}, {"method": "PBE+D3", "program": "our DFT code", "values": {"formation energy": -1.481}, "vCPU_hours": 0.55, "longest_run": "Our DFT code, PBE+D3 single point (24 atoms, 96 k-points): 94 s on 4 vCPUs (Intel Xeon)"}, {"method": "rev-vdW-DF2", "program": "VASP 6.6.1", "values": {"formation energy": -1.484}}, {"method": "revPBE+D3", "program": "our DFT code", "values": {"formation energy": -1.489}, "vCPU_hours": 0.52, "longest_run": "Our DFT code, revPBE+D3 single point (24 atoms, 96 k-points): 88 s on 4 vCPUs (Intel Xeon)"}, {"method": "rVV10", "program": "VASP 6.6.1", "values": {"formation energy": -1.448}}, {"method": "vdW-DF-cx", "program": "VASP 6.6.1", "values": {"formation energy": -1.484}}, {"method": "vdW-DF2", "program": "VASP 6.6.1", "values": {"formation energy": -1.485}}, {"method": "vdW-DF3-opt2", "program": "VASP 6.6.1", "values": {"formation energy": -1.482}}], "meta-GGAs": [{"method": "LAK", "program": "VASP 6.6.1", "values": {"formation energy": -1.662}, "notes_on_the_results": {"notes": ["Its formation energy is from bcc Ba (space group Im-3m), double hcp La (space group P6_3/mmc, antiferromagnetic in LAK, unlike the real metal), tetragonal In (space group I4/mmm) and trigonal Se (space group P3_121)."]}}, {"method": "MS2", "program": "VASP 6.6.1", "values": {"formation energy": -1.55}}, {"method": "revTPSS", "program": "VASP 6.6.1", "notes": ["In our tests this functional took one or more elements, which it isn't run on, to energies that seem too low by over 0.1 eV per atom. A compound could do the same."], "values": {"formation energy": -1.542}}, {"method": "r²SCAN", "program": "our DFT code", "values": {"formation energy": -1.714, "cohesive energy": 4.41}, "vCPU_hours": 0.33, "longest_run": "Our DFT code, r²SCAN single point (24 atoms, 20 k-points, spin-polarised): 30 s on 4 vCPUs (AMD EPYC)"}, {"method": "r²SCAN", "program": "VASP 6.6.1", "values": {"formation energy": -1.714, "cohesive energy": 4.42}}, {"method": "r²SCAN+D3", "program": "our DFT code", "values": {"formation energy": -1.733}, "vCPU_hours": 0.41, "longest_run": "Our DFT code, r²SCAN+D3 single point (24 atoms, 20 k-points, spin-polarised): 80 s on 4 vCPUs (Intel Xeon)"}, {"method": "r²SCAN+D4", "program": "our DFT code", "values": {"formation energy": -1.723}, "vCPU_hours": 0.37, "longest_run": "Our DFT code, r²SCAN+D4 single point (24 atoms, 20 k-points, spin-polarised): 85 s on 4 vCPUs (Intel Xeon)"}, {"method": "r²SCAN+rVV10", "program": "our DFT code", "values": {"formation energy": -1.724, "cohesive energy": 4.63}, "vCPU_hours": 0.39, "longest_run": "Our DFT code, r²SCAN+rVV10 single point (24 atoms, 20 k-points, spin-polarised): 33 s on 16 vCPUs (Intel Xeon)"}, {"method": "SCAN", "program": "VASP 6.6.1", "values": {"formation energy": -1.664}}], "hybrid functionals": [{"method": "B3LYP", "program": "our DFT code", "values": {"formation energy": -1.66}, "vCPU_hours": 1.6, "longest_run": "Our DFT code, B3LYP relaxation (24 atoms, 12 k-points, 7 steps): 90 s on 32 vCPUs (AMD EPYC)"}, {"method": "HSE06", "program": "our DFT code", "values": {"formation energy": -1.649}, "vCPU_hours": 2.0, "longest_run": "Our DFT code, HSE06 relaxation (24 atoms, 12 k-points, 5 steps): 87 s on 32 vCPUs (AMD EPYC)"}, {"method": "HSE06", "program": "VASP 6.6.1", "values": {"formation energy": -1.657}}, {"method": "HSE06+D3", "program": "our DFT code", "values": {"formation energy": -1.72}, "vCPU_hours": 2.1, "longest_run": "Our DFT code, HSE06+D3 relaxation (24 atoms, 12 k-points, 6 steps): 1.8 min on 32 vCPUs (AMD EPYC)"}, {"method": "HSEsol", "program": "our DFT code", "values": {"formation energy": -1.673}, "vCPU_hours": 8.7, "longest_run": "Our DFT code, HSEsol relaxation (24 atoms, 12 k-points, 7 steps): 12 min on 32 vCPUs (AMD EPYC)"}, {"method": "PBE0", "program": "our DFT code", "values": {"formation energy": -1.678}, "vCPU_hours": 2.6, "longest_run": "Our DFT code, PBE0 relaxation (24 atoms, 12 k-points, 5 steps): 3.0 min on 32 vCPUs (AMD EPYC)"}, {"method": "r²SCAN0", "program": "our DFT code", "values": {"formation energy": -1.847}, "vCPU_hours": 1.9, "longest_run": "Our DFT code, r²SCAN0 relaxation (24 atoms, 12 k-points, 6 steps): 1.7 min on 32 vCPUs (AMD EPYC)"}, {"method": "r²SCANh", "program": "our DFT code", "values": {"formation energy": -1.77}, "vCPU_hours": 2.1, "longest_run": "Our DFT code, r²SCANh relaxation (24 atoms, 12 k-points, 5 steps): 1.7 min on 32 vCPUs (Intel Xeon)"}]}, "without_a_value": [{"methods": ["r²SCAN in ABINIT"], "why": "It gave no result. Our own script stopped ABINIT's run of band energies, because its log had been silent for 30 minutes. But ABINIT logs only the first k-point of such a run, so it was probably still working. That is listed as an error, though the stop was ours."}, {"methods": ["r²SCAN-L in VASP"], "why": "Our set-up doesn't run it."}, {"methods": ["OFR2 in VASP"], "why": "Our set-up doesn't run it."}], "notes_on_the_results": {"notes_on_several_methods": [{"methods": ["PBE+D3", "revPBE+D3", "rVV10", "r²SCAN+D3", "r²SCAN+D4", "HSE06+D3"], "note": "Its formation energy is from bcc Ba (space group Im-3m), double hcp La (space group P6_3/mmc), fcc In (space group Fm-3m, not its usual form) and trigonal Se (space group P3_121)."}]}}